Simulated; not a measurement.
{"formula": "K2AgSb3O9", "space_group": "Pn-3", "property": "point defect", "of": {"defect": "Sb vacancy"}, "method": {"name": "HSE06 supercell at one k-point, with the atoms held where r²SCAN left them after a search in PBEsol, and corrected for its size", "program": "VASP 6.6.1, with our DFT code for the band gap and the permittivities, and pydefect 0.10.1 for the correction"}, "notes": ["Only the nearest neighbours are listed, so longer bonds may be left out.", "The remaining notes are on the crystal's structure and ground state.", "r²SCAN puts Cu's and Ag's filled d levels too high, so such a compound's gap is typically 0.8 to 1.5 eV too narrow, and can close.", "With spin–orbit coupling a gap in r²SCAN is usually too narrow, so it needn't be nearer the real one than the gap without."], "caution": "Some of these results are doubtful; see the notes after them.", "values": {"host_band_gap_eV": 2.92, "stable_charges": [1, 0, -1, -2], "transition_levels": [{"charges": "+1/0", "above_valence_band_eV": 0.36, "below_conduction_band_eV": 2.56}, {"charges": "0/-1", "above_valence_band_eV": 1.05, "below_conduction_band_eV": 1.87}, {"charges": "-1/-2", "above_valence_band_eV": 1.77, "below_conduction_band_eV": 1.15}]}, "structure": {"origin_choice": 2, "cell": {"a": 9.528}, "sites": [["K", "8e", 0.3976, 0.3976, 0.3976], ["Ag", "4b", 0, 0, 0], ["Sb", "12g", 0.0912, 0.75, 0.25], ["O", "12f", 0.612, 0.25, 0.25], ["O", "24h", 0.0393, 0.0897, 0.7506]], "relaxed_in": "r²SCAN", "starting_structure": "a guess, made by putting other elements into another crystal's structure, and relaxing or resizing it with learned potentials"}, "ground_state": {"method": "r²SCAN", "program": "our DFT code", "energy_above_hull_meV_per_atom": 0, "magnetic_order": "none"}, "notes_on_the_results": {"notes": ["Charges from +1 to −5 were calculated, in a supercell of 60 atoms whose images lie 9.5 Å apart. There, at one mean-value k-point, away from Γ, VASP relaxed 54 defect structures with PBEsol, and then, with r²SCAN, the best at each charge that the defect held. A relaxation stops, often at its first step in the second functional, once it is predicted to gain under 4 meV more in the first or 8 meV in the second, and that gain is counted. One that runs out of steps may have up to 50 meV left. The size correction (after Kumagai and Oba) uses a static permittivity of 9.4.", "VASP then ran HSE06 on five of the defect's structures and on the perfect cell, with the atoms held. Those are the states that were stable in r²SCAN or might become so, and the hybrid hasn't tested any other charge. The valence-band top is the perfect cell's highest level, moved by r²SCAN's step from its k-point to the true top, and the gap of 2.9 eV is HSE06's by our DFT code. These values leave out spin–orbit coupling, which narrows the ground state's gap by 0.10 eV.", "As the Fermi level rises through the gap, the defect's charge goes from +1 to 0, then −1, then −2. (+1/0) lies 0.36 eV above the valence-band top and 2.56 eV below the conduction-band bottom. (0/−1) lies 1.05 eV above the valence-band top and 1.87 eV below the conduction-band bottom. (−1/−2) lies 1.77 eV above the valence-band top and 1.15 eV below the conduction-band bottom.", "Counting from the valence-band top, the study from r²SCAN's energies, in the same gap, has (+1/−1) at 0.74 eV; (−1/−2) at 2.11 eV.", "At a charge of −2, with one unpaired electron and 52% of the atoms' spin on one Ag, one Ag atom nearby moves 2.6 Å towards the site, and then has 3 O at 2.00 to 2.29 Å, and two O have formed a bond of 1.47 Å. At a charge of −1, one Ag atom nearby moves 2.5 Å towards the site, and then has 3 O at 1.94 to 2.16 Å, and two O have formed a bond of 1.46 Å. At a charge of 0, with one unpaired electron and 68% of the atoms' spin on one Ag and one O, one O atom nearby moves 1.8 Å, into the empty site, and then has 2 O at 1.47 Å. At a charge of +1, one O atom nearby moves 1.8 Å, into the empty site, and then has 2 O at 1.46 Å.", "At a charge of 0, HSE06 leaves a force of 1.7 eV/Å, net of any in the perfect cell, on an atom, so that state might gain up to some tenths of an eV by relaxing.", "At a charge of −3 at least one starting structure didn't settle, or rearranged the whole cell, and is left out. At a charge of −3 or above, the vacancy's holes can bond the anions around it in many ways. So further starting structures brought those anions together, or moved one towards the empty site. The most promising new structures, if any, were also relaxed in r²SCAN, and count where it finds them clearly lower. A still lower one isn't ruled out. Not every starting structure settled in the search for a distortion that traps a hole at a charge of −1, so a lower state at a charge of 0 may have been missed.", "In the study in r²SCAN, the last hole at a charge of +1 is bound hardly more deeply, if at all, than one that traps itself in the perfect crystal, which gains 0.88 eV with its self-interaction avoided. So it may belong or pass to the host, and that charge may not be stable. HSE06 often makes so wide a gap too narrow, by a few tenths of an eV or, in the widest, by over 2 eV, so levels may lie further from one edge or both than is given, and one just inside the true gap may be missed.", "The remaining notes are on the crystal's structure and ground state.", "The ground state's band edges weren't searched for again with spin–orbit coupling, so its gap with that may be too wide."], "on_the_method": {"known_error": "This sort of defect wasn't checked systematically, but donors' levels deeper than 0.1 eV were 0.3 eV from measured ones on average, and anion vacancies' 0.5 eV."}}, "run_times": {"this_property": ["Our DFT code, r²SCAN single point (60 atoms, 3×3×3 k-mesh): 11 s on 16 vCPUs (Intel Xeon).", "Our DFT code, HSE06 single point (60 atoms, 2×2×2 k-mesh): 3.0 min on 32 vCPUs (Intel Xeon).", "Our DFT code, r²SCAN single point with band energies (60 atoms, 3×3×3 k-mesh, bands at 4 k-points): 13 s on 16 vCPUs (Intel Xeon).", "Our DFT code, r²SCAN DFPT Γ-point phonons, permittivity and Born charges with their ground state (60 atoms, 3×3×3 k-mesh, further k-points of its own for the field's response): 6.6 min on 16 vCPUs (Intel Xeon).", "pydefect, finite-size charge corrections, 70 runs: 2 to 3 s each on 4 vCPUs, summing to 2.8 min.", "Its runs, timed or not, include those on the perfect crystal, and the semilocal search for the defect's structures."]}}